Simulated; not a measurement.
{"formula": "Bi2Ge3S6", "space_group": "R3m", "property": "lattice thermal conductivity", "of": {"temperature_K": 600}, "method": {"name": "the phonons' Boltzmann equation with three-phonon, four-phonon and isotope scattering but none by electrons, and wave-like tunnelling between branches, on forces from r²SCAN+rVV10", "program": "The DFT code, phono3py 4.13 and FourPhonon 1.3, with our own scripts for the force constants", "known_error": "In our tests near 300 K, some in PBEsol, crystals that were too anharmonic for this method or had imaginary modes came out at 0.3 to 4 times the measured value."}, "notes": ["The crystal is taken as perfectly ordered, and any mixing of its elements on one kind of site, as in a solid solution, would usually lower the conductivity, and greatly if their masses differ widely.", "An element's sites are numbered in the order in which the structure lists them.", "The supercells' electrons are smeared by 0.2 eV, which weakens any anomaly that comes from the Fermi surface.", "Wavevectors q are in the reciprocal axes of the conventional cell.", "The vibrations are calculated without spin–orbit coupling, which can shift them with such heavy atoms."], "caution": "Some of these results are doubtful; see the notes after them.", "structure": {"cell": {"a": 3.808, "c": 60.313}, "sites": [["Bi", "3a", 0, 0, 0], ["Bi", "3a", 0, 0, 0.2684], ["Ge", "3a", 0, 0, 0.4532], ["Ge", "3a", 0, 0, 0.5383], ["Ge", "3a", 0, 0, 0.7295], ["S", "3a", 0, 0, 0.0829], ["S", "3a", 0, 0, 0.1856], ["S", "3a", 0, 0, 0.3602], ["S", "3a", 0, 0, 0.6346], ["S", "3a", 0, 0, 0.806], ["S", "3a", 0, 0, 0.9087]], "relaxed_in": "r²SCAN+rVV10", "starting_structure": "a calculated one from the Alexandria database"}, "values": {"conductivity_W_per_m_K": null}, "ground_state": {"method": "r²SCAN+rVV10", "program": "dft", "energy_above_hull_meV_per_atom": 130, "magnetic_order": "none"}, "notes_on_the_results": {"notes": ["The conductivity isn't settled, since at 600 K the calculated widths of its phonons are on average 11.8% of their frequencies, and we trust this perturbation theory only up to 8%. The fitted force constants give no imaginary phonon.", "Much of the heat would pass by tunnelling between modes, which this method overestimates in a crystal of weakly bound layers, chains or molecules. The solution itself came to 0.90 W/(m K), as a mean over directions. That and the figures below may be far off, and count as no values. In our tests, crystals that were too anharmonic mostly came out at 0.4 to 0.9 times their measured conductivities, but CuI at 4 times. The force constants were fitted to the forces in 128 randomly displaced supercells, without the long-range forces of Born charges, which need a gap.", "By direction, the solution came to 1.17 W/(m K) in the plane of a and b, and 0.35 along c. The lowest isn't settled, since much of it is tunnelling between modes, which this method overestimates across weakly bound layers or chains.", "In r²SCAN+rVV10 the crystal has no gap, or one of under 0.1 eV. Heat that electrons carry, which is most of a good metal's, is left out, and so is their scattering of phonons. In our test, InAs, InSb and black phosphorus, whose calculated gaps are under 0.1 eV, came within 13% of their measured conductivities. Cu, TiC and θ-TaN came within 15% of the lattice's part in published calculations that have that scattering, but W was 4 times as high. Al was about 2 to 3.5 times as high as published even without it. TiN, HfN, TaC and NbC, which were checked for their high values, were 4 to 9 times as high as published lattice parts.", "The heat capacity is 1.78 MJ/(m³ K). In displacements as large as classical thermal motion's, the cubic forces are 28% of the harmonic ones. The strongest bonds set that figure, which says little of a loosely held atom. Over all the modes, most of which carry little heat, the phonons' widths are on average 11.8% of their frequencies. Four-phonon collisions make 13% of the scattering of those that carry the heat.", "Half of the heat is carried by phonons below 64 cm⁻¹, and nine tenths below 112, in a spectrum that reaches 296. Half is carried by free paths of over 2.0 nm, in modes that hold 7.1% of the heat capacity. Half is carried by phonons that are faster than 1.5 km/s, and half by those that live longer than 1.5 ps. These medians follow whichever modes still carry the heat, so more scattering can raise them.", "By frequency, in steps of 20 cm⁻¹ from zero, the shares of the heat are 6, 21, 19, 19, 17, 8, 1, 1, 1 and 1%, with 4% above 200. By branch, counted from the lowest at each wavevector, the first 6 carry 7, 14, 9, 4, 7 and 7%, and the other 27 together 50%.", "These are the 8 modes with the largest shares of the heat on this mesh of 729 wavevectors, each with its number of equivalent wavevectors, its frequency, speed and lifetime, and their joint share: branch 2 at q = (0, 1/9, 1/3), ×6, 22 cm⁻¹, 1.8 km/s, 9.1 ps, 1.6%; branch 2 at q = (0, 1/9, 2/3), ×6, 21 cm⁻¹, 1.9 km/s, 9.2 ps, 1.6%; branch 2 at q = (1/9, 0, 0), ×6, 23 cm⁻¹, 1.6 km/s, 8.7 ps, 1.3%; branch 2 at q = (0, 1/9, 1), ×6, 21 cm⁻¹, 1.8 km/s, 9.5 ps, 1.3%; branch 2 at q = (1/9, 0, 1/3), ×6, 23 cm⁻¹, 1.4 km/s, 8.6 ps, 1.0%; branch 2 at q = (0, 1/9, 4/3), ×6, 21 cm⁻¹, 1.6 km/s, 9.7 ps, 0.9%; branch 1 at q = (0, 1/9, 1/3), ×6, 20 cm⁻¹, 1.8 km/s, 5.7 ps, 0.9%; branch 1 at q = (0, 1/9, 2/3), ×6, 19 cm⁻¹, 1.7 km/s, 5.8 ps, 0.8%. The modes nearest Γ also stand for the longer waves that the mesh misses, so their shares, and those of the lowest frequencies, depend on the mesh.", "It would be 10% higher without four-phonon scattering, the same with one isotope of each element, and 3% lower by relaxation times, which treat every collision as resisting the flow. Tunnelling between modes gives 36% of it, or 0.33 W/(m K), which is left out of the shares of the heat above. Our own correction for the longest sound waves, which phono3py's mesh samples poorly, has taken 3% off the conductivity. In grains of 100 nm, whose walls scatter every phonon, it is 0.87 W/(m K), or 97% as much. That includes 0.31 W/(m K) of tunnelling, which was calculated again with the walls' scattering added to the modes' widths. Of the heat in those grains, tunnelling aside, half is carried below 64 cm⁻¹ and nine tenths below 112, and the lowest three branches carry 30%. Tunnelling isn't calculated again for the mean values without four-phonon scattering and with one isotope of each element, but is held at 0.33 W/(m K).", "By the fitted force constants, the lowest optical mode at Γ is 30 cm⁻¹, moving the atoms mostly perpendicular to c, with 49% of its kinetic energy on Ge (34% on Ge1 and 16% on Ge3), 29% on Bi (25% on Bi2) and 22% on S (13% on S5); and the lowest mode of the waves that double the cell, at q = (0, 0, 3/2), is 12 cm⁻¹, moving the atoms mostly perpendicular to c, with 66% of its kinetic energy on Bi (33% on Bi2 and 33% on Bi1), 19% on S and 14% on Ge. Under 40 cm⁻¹ the fit can be off by tens of cm⁻¹, and can hide a weak instability. A mode can be low because its atoms are heavy, so these shares needn't show which atom is held most loosely.", "At 600 K its phonons are strongly damped. Heat then also shifts their frequencies, which is left out, and can change the value by a third or more.", "Its harmonic spectrum, by frozen waves, leaves it unsettled whether any mode is imaginary.", "The remaining notes are on the crystal's structure and ground state.", "Another structure of this formula, one built by analogy with a form of Pb₃Bi₂S₆, in space group C2/m, lies 41 meV per atom below the crystal.", "Spin–orbit coupling takes the ground state's density of states at the Fermi level from 0.16 to 0.21 per eV per atom."]}, "run_times": {"this_property": ["Drawing of randomly displaced supercells: 1 s on 4 vCPUs (Intel Xeon).", "r²SCAN+rVV10 single point, 132 runs: from 14 s (44 atoms, 28 k-points) to 54 s (55 atoms, 36 k-points) on 16 vCPUs, summing to 70 min.", "phono3py and FourPhonon, phonon Boltzmann transport with three-phonon scattering and randomly sampled four-phonon processes, after a fit of force constants to given forces (11 atoms, 729 three-phonon q-points): 4.8 min on 16 vCPUs (AMD EPYC).", "Together these used 20 vCPU-hours."]}}